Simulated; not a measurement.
{"subject": "A step of wet etching: the Ge–Si bond of GeH(SiH₃)₂–SiH₃, attacked in water by F⁻, with 3 further water molecules", "context": "The cluster is a free molecule that stands for one site of SiGe, with no lattice to hold it. The etchant is met in ammonium fluoride and buffered HF. Clusters and etchants are crossed systematically, so this needn't be a workable etch, and one step's rate isn't a film's etch rate.", "cluster_smiles": "[SiH3][GeH:1]([SiH3])[SiH3:2]", "etchant_smiles": "[F-:3]", "numbered_atoms": "1 is the centre, 2 leaves it, and 3 or an atom like it attacks. Protons on N, O, S and halogens are free to move, so the names are of the starting forms.", "total_charge": -1, "method": {"search": "A learned potential (OrbMol-v2), with a correction for the solvent that we fitted to DFT, searched at random for the complexes, intermediates and saddles, with protons passing directly or by way of the other molecules. It kept only paths on which the named etchant breaks the named bond, though a water may bind the centre too, and which leave the cluster's other bonds whole. So an attack by another of the molecules, on another bond or on a capping group may be faster. Most of that search ran on a quicker network that we taught to copy the potential, which then refined the lowest. All structures are closed shells, so no path by way of radicals, or of the solid's own electrons and holes, was searched.", "structures_and_vibrations": "B3LYP-D4 in PySCF, in a C-PCM continuum of water with SMD's radii (but at least 2 Å for metals), then converged the lowest candidates, followed each saddle downhill to both its ends by relaxations in short steps, and gave the vibrations, by differences of its forces. Its basis is def2-SVP on H to F, and def2-TZVP on heavier atoms without the main groups' f functions, with diffuse functions on N, chalcogens and halogens. Every structure, vibration and energy here is from DFT or beyond. ", "energies": "Final energies are single points by PySCF, in the def2-TZVPD basis with density fitting, in SMD's continuum of water at 25 °C, with SMD18's radii for Br and I and at least 2 Å for each metal. Elements past Kr have def2's scalar-relativistic core potentials, and there is no other relativity, no spin–orbit coupling and no counterpoise correction. The second continuum is C-PCM, with 1.2 times the van der Waals radii (1.32 Å for H, and at least 2.4 Å for metals) and no surface tensions. The values in a vacuum are on the same structures. There most ions with two or more negative charges don't bind their last electrons, which only the basis holds in. CCSD(T) is a composite estimate of its basis limit in a vacuum, with ωB97M-V's solvation energy added: Hartree–Fock in quadruple zeta, MP2's correlation extrapolated from triple and quadruple zeta (both by PySCF), and Psi4's DLPNO-CCSD(T) less its local MP2 in triple zeta, with its normal cut-offs, but for a tight one on pairs and looser ones on triples. The bases are jun-cc-pV(n+d)Z for H, B to F and Al to Cl, cc-pwCVnZ for the d block, and aug-cc-pwCVnZ less its highest diffuse shell for the heavier p block, with core potentials from Cu on. The d block's outer cores and the heavier p block's d shells are correlated, and other cores are frozen. On 14 small reactions of ours, the local approximation was 0.014 eV (0.6% of their mean size) from canonical CCSD(T) on average, and at most 0.04 eV (3%), and bound every complex a little too weakly.", "charges_and_bond_orders": "Charges, Wiberg's bond orders (both in intrinsic atomic orbitals) and frontier levels are ωB97M-V's in SMD. Atoms are numbered by their lines in that point's own structure, and angles are in degrees.", "free_energies": "A free energy adds to each method's energy the zero-point and thermal terms of a rigid rotor and harmonic oscillator, with Grimme's free-rotor entropy for soft modes, at 1 mol/L. Each state is the lowest arrangement that was found for it, with no symmetry number or entropy of conformers, so values are for one bond. Changes of conformer and of hydrogen bonds, the moves of protons away from an intermediate's centre or within the reactants' and products' complexes, and a metal's uptake of water are all taken to be fast.", "barriers_and_rates": "The barrier is the largest rise in free energy along the path, from the separate reactants, their complex, or any intermediate that is reached before that rise's top. B3LYP-D4, with estimated thermal terms, judges which minima off the path are so reached. But where such a minimum seemed deep enough to raise the barrier, and its way in lay within about 30 kJ/mol of that top, ωB97M-V at 25 °C settles it for all methods. Every method's barrier is along the path that is lowest by ωB97M-V, which needn't be its own lowest. Rates are Eyring's, with no tunnelling or recrossing. The continuum is that of pure water at 25 °C at every temperature, which is a rough stand-in for a hot or concentrated bath, and its own entropy is counted in the energy. Bringing molecules together costs a gas's entropy here, so a barrier from the separate reactants probably grows too fast with temperature, by roughly 15 kJ/mol in 100 K, and these rates give no reliable activation energy."}, "known_errors": "These calculations missed their check against measurements, in every method. On 31 measured rates of molecules in water, ωB97M-V's barriers are 13 kJ/mol (17%) off on average, which is over a hundredfold in rate. It orders 49 of 53 clearly different pairs of molecules' rates rightly, but its differences are about as far off as the measured ones are large. Against 19 etch rates of Si, Ge and their compounds, each taken as one site's barrier, it's 27 kJ/mol (30%) off, and orders only 16 of 21 clear pairs rightly, so it doesn't predict selectivities. Its 22 activation energies are 30 kJ/mol (51%) too low on average. No molecule tested an oxidation, fluoride's attack on Si, or any bond of Si or Ge but Si–O, and nothing tested HfO₂, ZrO₂, a low-k film or any III–V compound but AlN. For bonds of Ge, ωB97M-V rightly makes SiGe slower than Si in TMAH, but with a barrier 40 kJ/mol (46%) too high. That of Ge in H₂O₂ is 57 (83%) too high, which wrongly makes it slower than Si there, though it really etches far faster. In our own tests, three new searches in place of the one, with an earlier and less thorough way of following them up, moved 102 barriers by 4 kJ/mol (6%) on average, 13 of them by over 10, and by at most 26. Converging and vibrating the structures again in a triple-zeta basis on every atom moved 21 smaller cases' barriers by 1.2 kJ/mol (1.4%) on average, and by at most 4. The forces leave out the grid's response. Adding it, on a finer grid, moved 34 structures' free energies by 0.3 kJ/mol on average (0.4% of a typical barrier), and by at most 3.", "separate_reactants": {"about": "The zero of every level is the cluster alone at 1 mol/L, and the etchant together with its waters at 1 mol/L, each in the continuum.", "cluster": {"centre": "Ge2", "centre's_charge": -0.13, "centre's_neighbours": [{"atoms": "Ge2–Si4", "group": "SiH₃, which leaves", "length_ang": 2.391, "bond_order": 0.99, "charge": 0.45}, {"atoms": "Ge2–Si1", "group": "SiH₃", "length_ang": 2.391, "bond_order": 0.99, "charge": 0.45, "angle_from_the_leaving_atom": 110}, {"atoms": "Ge2–Si3", "group": "SiH₃", "length_ang": 2.391, "bond_order": 0.99, "charge": 0.45, "angle_from_the_leaving_atom": 110}, {"atoms": "Ge2–H8", "group": "H", "length_ang": 1.547, "bond_order": 0.97, "charge": -0.05, "angle_from_the_leaving_atom": 108}], "highest_filled_eV": -9.609, "lowest_empty_eV": 1.008}, "etchant_with_its_waters": {"molecules": "F⁻ + 3 H₂O", "highest_filled_eV": -11.043, "imaginary_modes_counted_as_real_per_cm": ["44i"]}}, "mechanism": "direct: no adduct of the new group was found to lie on the path", "lowest_path_found": [{"point": "the reactants' complex", "molecules": "GeSi₃H₁₀ + F⁻ + 3 H₂O", "free_energy_at_25_C_kJ_per_mol": {"ωB97M-V": 35.4, "PBE0-D3(BJ)": 35.3, "r²SCAN-D4": 34.8, "LC-ωPBE-D3(BJ)": 35.8, "ωB97M-V in C-PCM": 44.3}, "energy_without_thermal_terms_by_ωB97M-V_kJ_per_mol": -23.7, "centre": "Ge2", "centre's_charge": -0.13, "centre's_neighbours": [{"atoms": "Ge2–Si4", "group": "SiH₃, which leaves", "length_ang": 2.392, "bond_order": 0.99, "charge": 0.45}, {"atoms": "Ge2–Si1", "group": "SiH₃", "length_ang": 2.391, "bond_order": 0.99, "charge": 0.44, "angle_from_the_leaving_atom": 109}, {"atoms": "Ge2–Si3", "group": "SiH₃", "length_ang": 2.391, "bond_order": 0.99, "charge": 0.44, "angle_from_the_leaving_atom": 109}, {"atoms": "Ge2–H12", "group": "H", "length_ang": 1.545, "bond_order": 0.96, "charge": -0.06, "angle_from_the_leaving_atom": 108}]}, {"point": "saddle 1", "what": "Between the two ends of its descents, Ge2–F5 forms, Ge2–O7 forms and Ge2–Si4 breaks.", "unstable_mode_per_cm": "58i", "that_mode_mostly_changes": ["Ge2–O7", "Ge2–Si4"], "free_energy_at_25_C_kJ_per_mol": {"ωB97M-V": 173.3, "PBE0-D3(BJ)": 180.5, "r²SCAN-D4": 180.3, "LC-ωPBE-D3(BJ)": 193.1, "ωB97M-V in C-PCM": 175.6}, "energy_without_thermal_terms_by_ωB97M-V_kJ_per_mol": 114.0, "centre": "Ge2", "centre's_charge": 0.5, "centre's_neighbours": [{"atoms": "Ge2–Si4", "group": "SiH₃, which leaves", "length_ang": 3.868, "bond_order": 0.04, "charge": -0.26}, {"atoms": "Ge2–Si1", "group": "SiH₃", "length_ang": 2.394, "bond_order": 0.97, "charge": 0.43, "angle_from_the_leaving_atom": 66}, {"atoms": "Ge2–Si3", "group": "SiH₃", "length_ang": 2.395, "bond_order": 0.97, "charge": 0.42, "angle_from_the_leaving_atom": 66}, {"atoms": "Ge2–F5", "group": "F", "length_ang": 1.872, "bond_order": 0.52, "charge": -0.6, "hydrogen_bonds_accepted": 1, "angle_from_the_leaving_atom": 140}, {"atoms": "Ge2–O7", "group": "OH₂", "length_ang": 3.309, "bond_order": 0.03, "charge": -0.83, "hydrogen_bonds_accepted": 0, "angle_from_the_leaving_atom": 55}, {"atoms": "Ge2–H12", "group": "H", "length_ang": 1.545, "bond_order": 0.95, "charge": -0.07, "angle_from_the_leaving_atom": 120}]}, {"point": "intermediate 1", "what": "an intermediate with the bond broken and a new group on the centre", "molecules": "GeSi₂H₉OF + SiH₃⁻ + 2 H₂O", "free_energy_at_25_C_kJ_per_mol": {"ωB97M-V": 168.7, "PBE0-D3(BJ)": 181.0, "r²SCAN-D4": 177.2, "LC-ωPBE-D3(BJ)": 192.0, "ωB97M-V in C-PCM": 167.4}, "energy_without_thermal_terms_by_ωB97M-V_kJ_per_mol": 105.9, "centre": "Ge2", "centre's_charge": 0.51, "centre's_neighbours": [{"atoms": "Ge2–Si4", "group": "SiH₃, which leaves", "length_ang": 4.43, "bond_order": 0, "charge": -0.29}, {"atoms": "Ge2–Si1", "group": "SiH₃", "length_ang": 2.393, "bond_order": 0.97, "charge": 0.44, "angle_from_the_leaving_atom": 63}, {"atoms": "Ge2–Si3", "group": "SiH₃", "length_ang": 2.392, "bond_order": 0.97, "charge": 0.44, "angle_from_the_leaving_atom": 64}, {"atoms": "Ge2–F5", "group": "F", "length_ang": 1.904, "bond_order": 0.46, "charge": -0.63, "hydrogen_bonds_accepted": 1, "angle_from_the_leaving_atom": 103}, {"atoms": "Ge2–O8", "group": "OH₂", "length_ang": 2.502, "bond_order": 0.17, "charge": -0.76, "hydrogen_bonds_accepted": 0, "angle_from_the_leaving_atom": 80}, {"atoms": "Ge2–H12", "group": "H", "length_ang": 1.541, "bond_order": 0.94, "charge": -0.08, "angle_from_the_leaving_atom": 161}]}, {"point": "saddle 2", "what": "Between the two ends of its descents, H19 moves from O6 to Si4.", "unstable_mode_per_cm": "950i", "that_mode_mostly_changes": ["O6–H19", "Si4–H19"], "free_energy_at_25_C_kJ_per_mol": {"ωB97M-V": 173.5, "PBE0-D3(BJ)": 179.6, "r²SCAN-D4": 168.9, "LC-ωPBE-D3(BJ)": 188.3, "ωB97M-V in C-PCM": 171.0}, "energy_without_thermal_terms_by_ωB97M-V_kJ_per_mol": 127.3, "centre": "Ge2", "centre's_charge": 0.5, "centre's_neighbours": [{"atoms": "Ge2–Si4", "group": "SiH₃, which leaves", "length_ang": 4.177, "bond_order": 0, "charge": -0.07}, {"atoms": "Ge2–Si1", "group": "SiH₃", "length_ang": 2.389, "bond_order": 0.97, "charge": 0.43, "angle_from_the_leaving_atom": 72}, {"atoms": "Ge2–Si3", "group": "SiH₃", "length_ang": 2.393, "bond_order": 0.97, "charge": 0.42, "angle_from_the_leaving_atom": 68}, {"atoms": "Ge2–F5", "group": "F", "length_ang": 1.994, "bond_order": 0.36, "charge": -0.66, "hydrogen_bonds_accepted": 1, "angle_from_the_leaving_atom": 136}, {"atoms": "Ge2–O6", "group": "OH₂", "length_ang": 2.212, "bond_order": 0.32, "charge": -0.75, "hydrogen_bonds_accepted": 1, "angle_from_the_leaving_atom": 46}, {"atoms": "Ge2–H12", "group": "H", "length_ang": 1.536, "bond_order": 0.94, "charge": -0.08, "angle_from_the_leaving_atom": 132}], "other_changing_bonds": [{"atoms": "Si4–H19", "length_ang": 1.901, "bond_order": 0.48}, {"atoms": "O6–H19", "length_ang": 1.185, "bond_order": 0.45}]}, {"point": "the products' complex", "molecules": "GeSi₂H₈OF⁻ + SiH₄ + 2 H₂O", "free_energy_at_25_C_kJ_per_mol": {"ωB97M-V": 57.9, "PBE0-D3(BJ)": 81.0, "r²SCAN-D4": 67.1, "LC-ωPBE-D3(BJ)": 69.9, "ωB97M-V in C-PCM": 60.2}, "energy_without_thermal_terms_by_ωB97M-V_kJ_per_mol": 7.6, "centre": "Ge2", "centre's_charge": 0.51, "centre's_neighbours": [{"atoms": "Ge2–Si4", "group": "SiH₄, which leaves", "length_ang": 4.49, "bond_order": 0, "charge": 0.57}, {"atoms": "Ge2–Si1", "group": "SiH₃", "length_ang": 2.384, "bond_order": 0.97, "charge": 0.42}, {"atoms": "Ge2–Si3", "group": "SiH₃", "length_ang": 2.384, "bond_order": 0.97, "charge": 0.41}, {"atoms": "Ge2–F5", "group": "F", "length_ang": 2.313, "bond_order": 0.18, "charge": -0.73, "hydrogen_bonds_accepted": 1}, {"atoms": "Ge2–O6", "group": "OH", "length_ang": 1.93, "bond_order": 0.57, "charge": -0.89, "hydrogen_bonds_accepted": 1}, {"atoms": "Ge2–H12", "group": "H", "length_ang": 1.539, "bond_order": 0.94, "charge": -0.09}], "imaginary_modes_counted_as_real_per_cm": ["62i"]}], "barrier": {"at_25_C_kJ_per_mol": {"ωB97M-V": 173.5, "PBE0-D3(BJ)": 181.0, "r²SCAN-D4": 180.3, "LC-ωPBE-D3(BJ)": 193.1, "ωB97M-V in C-PCM": 175.6}, "range_over_the_methods_kJ_per_mol": 19.6, "that_range_as_percent_of_ωB97M-V's_barrier": 11, "by_ωB97M-V_it_runs": "from the separate reactants to saddle 2", "its_parts_by_ωB97M-V_kJ_per_mol": {"energy_in_a_vacuum": 55.8, "the_continuum": 71.4, "zero_point_energy": -8.6, "thermal_enthalpy": 0.5, "minus_T_times_entropy": 54.2}, "the_same_rise_by_the_structures'_B3LYP-D4_kJ_per_mol": 182.1}, "rates": [{"celsius": 25, "barrier_by_ωB97M-V_kJ_per_mol": 173.5, "log10_of_the_rate_per_second_with_1_mol_per_L_of_etchant": {"ωB97M-V": -17.6, "PBE0-D3(BJ)": -18.9, "r²SCAN-D4": -18.8, "LC-ωPBE-D3(BJ)": -21.0, "ωB97M-V in C-PCM": -18.0}, "log10_of_the_dilute_rate_constant_from_the_separate_reactants_by_ωB97M-V_L_per_mol_s": -17.6}, {"celsius": 80, "barrier_by_ωB97M-V_kJ_per_mol": 183.2, "log10_of_the_rate_per_second_with_1_mol_per_L_of_etchant": {"ωB97M-V": -14.2, "PBE0-D3(BJ)": -15.4, "r²SCAN-D4": -15.3, "LC-ωPBE-D3(BJ)": -17.1, "ωB97M-V in C-PCM": -14.5}}], "another_path": {"mechanism": "direct: no adduct of the new group was found to lie on the path", "points": ["the reactants' complex", {"point": "held point 1", "what": "No lower saddle was found for this part, in which Ge2–F5 forms and Ge2–Si4 breaks. In its place this is the structure relaxed with Ge2–Si4 held apart, from which DFT falls to the bonded side when it's let go.", "force_left_on_that_bond_eV_per_ang": 0.14, "free_energy_at_25_C_kJ_per_mol": {"ωB97M-V": 176.0, "PBE0-D3(BJ)": 181.7, "r²SCAN-D4": 181.8, "LC-ωPBE-D3(BJ)": 195.7, "ωB97M-V in C-PCM": 177.5}, "energy_without_thermal_terms_by_ωB97M-V_kJ_per_mol": 117.1, "centre": "Ge2", "centre's_charge": 0.54, "centre's_neighbours": [{"atoms": "Ge2–Si4", "group": "SiH₃, which leaves", "length_ang": 4.305, "bond_order": 0, "charge": -0.29}, {"atoms": "Ge2–Si1", "group": "SiH₃", "length_ang": 2.402, "bond_order": 0.97, "charge": 0.43, "angle_from_the_leaving_atom": 68}, {"atoms": "Ge2–Si3", "group": "SiH₃", "length_ang": 2.4, "bond_order": 0.97, "charge": 0.42, "angle_from_the_leaving_atom": 63}, {"atoms": "Ge2–F5", "group": "F", "length_ang": 1.835, "bond_order": 0.57, "charge": -0.62, "hydrogen_bonds_accepted": 0, "angle_from_the_leaving_atom": 151}, {"atoms": "Ge2–H12", "group": "H", "length_ang": 1.544, "bond_order": 0.94, "charge": -0.08, "angle_from_the_leaving_atom": 107}]}, {"point": "intermediate 2", "what": "an intermediate with the bond broken and a new group on the centre", "molecules": "GeSi₂H₇F + SiH₃⁻ + 3 H₂O", "free_energy_at_25_C_kJ_per_mol": {"ωB97M-V": 166.7, "PBE0-D3(BJ)": 175.2, "r²SCAN-D4": 173.8, "LC-ωPBE-D3(BJ)": 188.4, "ωB97M-V in C-PCM": 165.6}, "energy_without_thermal_terms_by_ωB97M-V_kJ_per_mol": 105.2, "centre": "Ge2", "centre's_charge": 0.47, "centre's_neighbours": [{"atoms": "Ge2–Si4", "group": "SiH₃, which leaves", "length_ang": 3.605, "bond_order": 0.06, "charge": -0.25}, {"atoms": "Ge2–Si1", "group": "SiH₃", "length_ang": 2.395, "bond_order": 0.97, "charge": 0.44, "angle_from_the_leaving_atom": 76}, {"atoms": "Ge2–Si3", "group": "SiH₃", "length_ang": 2.399, "bond_order": 0.97, "charge": 0.43, "angle_from_the_leaving_atom": 74}, {"atoms": "Ge2–F5", "group": "F", "length_ang": 1.885, "bond_order": 0.49, "charge": -0.62, "hydrogen_bonds_accepted": 1, "angle_from_the_leaving_atom": 166}, {"atoms": "Ge2–H12", "group": "H", "length_ang": 1.543, "bond_order": 0.94, "charge": -0.07, "angle_from_the_leaving_atom": 95}]}, {"point": "saddle 3", "what": "Between the two ends of its descents, Ge2–O8 forms and H24 moves from O8 to Si4.", "unstable_mode_per_cm": "1078i", "that_mode_mostly_changes": ["O8–H24", "Si4–H24"], "free_energy_at_25_C_kJ_per_mol": {"ωB97M-V": 182.1, "PBE0-D3(BJ)": 187.0, "r²SCAN-D4": 175.8, "LC-ωPBE-D3(BJ)": 196.7, "ωB97M-V in C-PCM": 176.5}, "energy_without_thermal_terms_by_ωB97M-V_kJ_per_mol": 131.9, "centre": "Ge2", "centre's_charge": 0.51, "centre's_neighbours": [{"atoms": "Ge2–Si4", "group": "SiH₃, which leaves", "length_ang": 4.2, "bond_order": 0, "charge": -0.04}, {"atoms": "Ge2–Si1", "group": "SiH₃", "length_ang": 2.391, "bond_order": 0.97, "charge": 0.41, "angle_from_the_leaving_atom": 67}, {"atoms": "Ge2–Si3", "group": "SiH₃", "length_ang": 2.391, "bond_order": 0.97, "charge": 0.43, "angle_from_the_leaving_atom": 70}, {"atoms": "Ge2–F5", "group": "F", "length_ang": 1.944, "bond_order": 0.41, "charge": -0.69, "hydrogen_bonds_accepted": 0, "angle_from_the_leaving_atom": 136}, {"atoms": "Ge2–O8", "group": "OH₂", "length_ang": 2.274, "bond_order": 0.28, "charge": -0.77, "hydrogen_bonds_accepted": 1, "angle_from_the_leaving_atom": 46}, {"atoms": "Ge2–H12", "group": "H", "length_ang": 1.539, "bond_order": 0.94, "charge": -0.09, "angle_from_the_leaving_atom": 130}], "other_changing_bonds": [{"atoms": "Si4–H24", "length_ang": 1.869, "bond_order": 0.52}, {"atoms": "O8–H24", "length_ang": 1.217, "bond_order": 0.41}], "other_imaginary_modes_counted_as_real_per_cm": ["28i"]}, "the products' complex"], "barrier_at_25_C_kJ_per_mol": {"ωB97M-V": 182.1, "PBE0-D3(BJ)": 187.0, "r²SCAN-D4": 181.8, "LC-ωPBE-D3(BJ)": 196.7, "ωB97M-V in C-PCM": 177.5}}, "net_reaction": {"about": "That bond's reaction with the neutral reagent, between separate molecules in the continuum with no explicit water, each at 1 mol/L but for water, which is pure. Against eight measured equilibria, ωB97M-V's net reactions are 28 kJ/mol (109%) too favourable for the four in which HF replaces a borate's OH, and 6 (47%) off on average for the rest. Against the NBS tables (Wagman et al., J. Phys. Chem. Ref. Data 11, Suppl. 2, 1982), ωB97M-V in SMD hydrates a lone HF 14 kJ/mol (43%) too weakly, and a water 4 kJ/mol (16%) too strongly, which by itself makes the side with HF too high.", "smiles": "F + [SiH3][GeH]([SiH3])[SiH3] >> [F][GeH]([SiH3])[SiH3] + [SiH4]", "free_energy_at_25_C_kJ_per_mol": {"ωB97M-V": -25.9, "PBE0-D3(BJ)": -7.2, "r²SCAN-D4": -21.2, "LC-ωPBE-D3(BJ)": -14.5, "CCSD(T)": -12.6, "ωB97M-V in C-PCM": -24.1}, "energy_without_thermal_terms_by_ωB97M-V_kJ_per_mol": -15.8}, "other_saddles_or_held_points": {"about": "These are the structures' own B3LYP-D4 energies, with no thermal terms, above the reactants' complex. None is on the paths above.", "list": [{"between": ["the products' complex", "a side reaction's product"], "is_a_saddle": true, "energy_kJ_per_mol": 176.1, "changing_bonds_ang": ["Ge–Si 3.45", "Ge–F 1.87", "Si–H 1.76", "O–H 1.37"]}]}, "starts_in_the_search": 9040, "series": ["Ge–SiH₃, with H or SiH₃ on the centre, in which what changes is the number of SiH₃ groups on the centre", "GeH–SiH₃, with SiH₃ or GeH₃ on the centre, in which what changes is the number of GeH₃ groups on the centre", "MH with three M′H₃ groups, one of which leaves, in which what changes is the elements M and M′", "GeH(SiH₃)₂–SiH₃ with each etchant"], "structures_ang": {"the separate cluster": ["Si 1.517 1.681 0.146", "Ge -0.335 0.299 -0.470", "Si 0.434 -1.801 -1.315", "Si -1.781 -0.033 1.405", "H 1.044 3.000 0.644", "H 2.298 1.022 1.225", "H 2.415 1.908 -1.017", "H -1.134 1.016 -1.584", "H 1.203 -2.516 -0.263", "H -0.711 -2.656 -1.726", "H 1.320 -1.600 -2.492", "H -2.950 -0.870 1.029", "H -2.279 1.270 1.921", "H -1.041 -0.719 2.496"], "the reactants' complex": ["Si -1.392 0.563 1.741", "Ge -0.295 -1.098 0.417", "Si -1.016 -0.965 -1.858", "Si -0.821 -3.262 1.290", "F 1.706 2.308 -0.882", "O -0.558 3.405 -1.467", "O 2.557 0.170 -2.071", "O 2.142 1.803 1.623", "H -0.831 0.602 3.116", "H -2.837 0.223 1.834", "H -1.271 1.914 1.135", "H 1.237 -0.904 0.493", "H -0.835 0.402 -2.407", "H -0.267 -1.929 -2.705", "H -2.461 -1.310 -1.924", "H -0.149 -4.331 0.504", "H -0.392 -3.382 2.709", "H -2.289 -3.484 1.224", "H -1.198 3.021 -0.851", "H 0.310 2.968 -1.232", "H 2.411 -0.539 -1.427", "H 2.217 0.991 -1.614", "H 1.966 1.993 0.658", "H 2.066 0.840 1.694"], "saddle 1": ["Si -0.082 0.402 -2.246", "Ge 0.308 1.575 -0.196", "Si 0.164 0.659 2.012", "Si -2.175 -1.371 0.144", "F 2.146 1.905 -0.326", "O 3.484 -0.377 0.359", "O -2.981 1.891 -0.003", "O 1.813 -2.568 -0.073", "H 0.106 -1.058 -2.104", "H -1.436 0.711 -2.762", "H 0.919 0.915 -3.224", "H -0.216 3.028 -0.255", "H 0.342 -0.809 2.024", "H -1.121 1.039 2.644", "H 1.271 1.275 2.797", "H -2.837 -1.968 1.384", "H -0.964 -2.295 0.120", "H -3.001 -2.118 -0.900", "H 3.695 -0.285 1.301", "H 3.087 0.484 0.108", "H -2.684 0.938 0.024", "H -3.043 2.090 -0.949", "H 2.327 -1.747 0.099", "H 0.879 -2.314 0.020"], "intermediate 1": ["Si 1.479 -1.459 0.892", "Ge 1.091 -0.602 -1.308", "Si -0.538 1.030 -1.942", "Si -1.211 1.273 1.981", "F 2.632 0.508 -1.436", "O -2.632 -1.475 0.714", "O 2.423 2.480 0.485", "O -0.921 -2.090 -1.297", "H 2.096 -2.807 0.755", "H 2.431 -0.580 1.616", "H 0.226 -1.589 1.667", "H 1.491 -1.571 -2.438", "H -0.810 0.870 -3.396", "H 0.002 2.393 -1.714", "H -1.807 0.862 -1.198", "H -0.495 1.445 3.322", "H -1.594 2.743 1.801", "H 0.053 1.329 1.116", "H -3.501 -1.226 0.362", "H -2.295 -0.637 1.159", "H 1.560 2.213 0.855", "H 2.578 1.819 -0.221", "H -1.558 -1.899 -0.556", "H -0.701 -3.031 -1.218"], "saddle 2": ["Si -1.175 0.091 -1.617", "Ge 0.995 0.615 -0.766", "Si 2.146 -0.883 0.702", "Si -1.394 -0.651 2.418", "F 1.794 -0.226 -2.388", "O 0.063 1.640 0.959", "O -1.598 3.634 0.035", "O 1.464 -2.870 -2.534", "H -1.314 -1.388 -1.656", "H -2.280 0.658 -0.806", "H -1.289 0.604 -3.009", "H 1.638 1.971 -1.094", "H 3.428 -1.317 0.088", "H 1.311 -2.087 0.947", "H 2.437 -0.232 2.005", "H -0.680 -1.411 3.516", "H -2.713 -0.356 3.103", "H -1.807 -1.797 1.519", "H -0.496 0.798 1.578", "H 0.724 2.016 1.565", "H -2.399 3.171 -0.252", "H -1.013 2.918 0.384", "H 1.588 -1.892 -2.507", "H 0.568 -3.007 -2.191"], "the products' complex": ["Si 1.807 0.675 1.312", "Ge -0.319 -0.400 1.388", "Si -1.171 -1.424 -0.589", "Si 0.673 2.011 -2.268", "F 1.091 -2.218 1.155", "O -1.526 1.084 1.644", "O -4.074 0.196 1.676", "O 2.747 -2.603 -0.771", "H 2.445 0.444 -0.010", "H 2.713 0.154 2.369", "H 1.688 2.148 1.497", "H -0.696 -1.079 2.717", "H -0.123 -1.486 -1.640", "H -1.638 -2.807 -0.308", "H -2.323 -0.663 -1.150", "H -0.197 1.714 -1.103", "H 1.297 0.758 -2.755", "H -0.149 2.611 -3.348", "H 1.729 2.968 -1.858", "H -1.433 1.725 0.923", "H -4.248 -0.132 0.782", "H -3.139 0.537 1.641", "H 2.754 -1.778 -1.277", "H 2.094 -2.436 -0.027"], "held point 1": ["Si 2.002 -1.386 -2.079", "Ge 2.227 0.238 -0.323", "Si 1.287 -0.237 1.833", "Si -1.615 -1.705 -0.266", "F 4.033 0.248 0.001", "O -2.978 1.035 1.950", "O -1.048 1.349 -1.534", "O -1.285 2.884 0.702", "H 1.676 -2.715 -1.512", "H 0.963 -0.971 -3.050", "H 3.312 -1.470 -2.781", "H 1.991 1.689 -0.797", "H 0.955 -1.677 1.946", "H 0.084 0.589 2.081", "H 2.321 0.098 2.851", "H -2.381 -1.592 1.057", "H -0.891 -3.003 0.064", "H -2.755 -2.319 -1.075", "H -2.370 1.690 1.537", "H -2.687 0.176 1.594", "H -1.057 0.407 -1.187", "H -0.231 1.423 -2.050", "H -0.435 2.884 1.168", "H -1.119 2.365 -0.127"], "intermediate 2": ["Si 0.523 -1.701 1.397", "Ge -0.361 0.506 1.691", "Si -0.852 2.080 -0.051", "Si 2.739 1.062 -0.064", "F -2.121 0.076 2.210", "O 1.045 -0.391 -2.586", "O -1.265 -1.627 -1.742", "O -3.372 -0.772 -0.135", "H 1.303 -1.814 0.144", "H 1.410 -2.002 2.550", "H -0.596 -2.677 1.386", "H 0.099 1.185 2.999", "H 0.193 3.130 -0.105", "H -0.985 1.428 -1.373", "H -2.151 2.713 0.303", "H 3.888 0.255 0.540", "H 3.289 2.445 0.277", "H 1.849 0.964 1.202", "H 0.825 0.284 -3.248", "H 1.563 0.106 -1.887", "H -0.996 -2.540 -1.564", "H -0.434 -1.160 -2.005", "H -2.590 -1.039 -0.669", "H -3.005 -0.513 0.731"], "saddle 3": ["Si 1.043 -1.488 0.822", "Ge -0.816 -1.058 -0.620", "Si -0.505 -0.433 -2.906", "Si 2.168 1.887 -0.881", "F -0.963 -2.933 -1.115", "O -1.226 1.244 2.660", "O -2.022 -1.374 3.080", "O -0.679 1.118 0.025", "H 1.257 -0.428 1.835", "H 0.834 -2.784 1.520", "H 2.273 -1.608 -0.005", "H -2.232 -0.994 -0.023", "H -1.538 -1.101 -3.744", "H 0.829 -0.905 -3.361", "H -0.593 1.033 -3.128", "H 2.351 3.225 -1.566", "H 3.262 1.952 0.164", "H 2.803 0.964 -1.897", "H -0.384 1.412 3.110", "H -1.000 1.239 1.690", "H -2.275 -1.678 2.196", "H -1.731 -0.440 2.939", "H -1.291 1.681 -0.478", "H 0.435 1.469 -0.318"]}, "run_times": ["search by a learned potential (OrbMol-v2) plus a model of solvation (24 atoms): 783 s on 32 vCPUs (AMD EPYC).", "convergence of saddles, with the descents to their ends, by B3LYP-D4 in C-PCM water, in PySCF, 5 runs (24 atoms): 670 to 2,364 s each on 8 vCPUs (AMD EPYC, Intel Xeon).", "relaxation of the lowest candidates by B3LYP-D4 in C-PCM water, in PySCF, 4 runs (24 atoms): 328 to 408 s each on 8 vCPUs (AMD EPYC, Intel Xeon).", "vibrations by B3LYP-D4 in C-PCM water, in PySCF, 9 runs (14 to 24 atoms): 105 to 842 s each on 16 vCPUs (AMD EPYC, Intel Xeon).", "search by a learned potential (OrbMol-v2) plus a model of solvation, 3 runs (10 to 14 atoms): 16 to 170 s each on 16 vCPUs (AMD EPYC, Intel Xeon).", "relaxation of the lowest candidates by B3LYP-D4 in C-PCM water, in PySCF, 5 runs (2 to 14 atoms): 12 to 149 s each on 4 vCPUs (AMD EPYC, Intel Xeon).", "vibrations by B3LYP-D4 in C-PCM water, in PySCF, 4 runs (2 to 11 atoms): 7 to 193 s each on 4 vCPUs (AMD EPYC, Intel Xeon).", "search by a learned potential (OrbMol-v2) plus a model of solvation, 2 runs (2 to 5 atoms): 11 to 16 s each on 4 vCPUs (AMD EPYC).", "def2-TZVPD single points in PySCF, in four functionals in SMD water, and in ωB97M-V also in C-PCM and a vacuum, 13 runs (2 to 24 atoms): 11 to 968 s each on 4 vCPUs (AMD EPYC, Intel Xeon)."]}